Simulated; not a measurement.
{"material": "amorphous Sm₀.₉Zr₀.₁O₁.₅₅ on 4H-SiC", "family": "amorphous insulators on GaN and silicon carbide", "design": {"channel": "4H-SiC", "host": "Sm", "guest": "Zr", "share": 0.1, "nitrogen": 0}, "what": "one periodic stack of amorphous Sm₀.₉Zr₀.₁O₁.₅₅ and 4H-SiC(0001), with two interfaces", "formula": "Sm32Zr3C120H24O66Si120", "method": "Quenched from the melt with the learned potential PET-MAD, and partly relaxed in r²SCAN (our DFT code) with the channel's inner planes held. The barriers use this stack's line-up, HSE06 edges for the channel, and dielectric-dependent PBE0 edges for the vibrating glass. The channel is two mirrored halves, whose backs are capped with hydrogen and face each other across a gap.", "check_against_measurements": {"summary": "Barriers for holes were compared with 18 photoemission values from three groups, mostly of simple oxides on GaN. A change of insulator within one group's values was 0.63 eV off, against 1.03 eV for predicting no change, but among the metal oxides alone it was hardly better than predicting no change. Barriers for electrons failed the same check (1.6 eV off, no better than no change), and oxynitrides, the interface's own dipole and the other properties are unchecked.", "properties": {"barrier for holes": {"bar": "missed, with an error in a change of 0.63 eV, where 0.5 was allowed and predicting no change gives 1.03", "least_change_taken_as_resolved": "0.65 eV"}}, "failed": {"barrier for electrons": "an error in a change of 1.63 eV, against a bar of 0.50 and 1.60 for predicting no change"}}, "known_limit": "Against 12 measured cases on GaN and SiC, ten of this method's conduction edges were within about 0.8 eV, as often high as low. MgO's was about 3 eV too low, and that of an oxide of Al and Ti 1.5 eV too high. So a change in the barrier for electrons between insulators was no better than predicting none. Where our DFT code holds a lanthanide's 4f shell in the core, it uses pslibrary's PAW files with an added f projector. That projector was set by agreement with VASP, so a repeat in VASP isn't wholly independent.", "caveats": ["The learned potential treated Sm as Y. DFT has Sm with its 4f shell in the core, so the edges leave out any 4f levels.", "By our own rule, a cell is partly crystallised if its cations' strongest Bragg peak is over half a perfect crystal's. Glassy ones have 0.15 to 0.4 of it, and some lie between.", "The hybrid's gaps of these glasses can miss those of real films by about 2 eV either way. Silica's is 9.9 eV against a measured 8.9 (Afanas'ev and Stesmans, 2000), and MgO's barriers on GaN are 2.3 eV for holes and 0.1 for electrons, against a measured 1.2 and 2.8 (Supardan and colleagues, 2019)."], "caution": "Some of these results are doubtful; see the notes after them.", "quench_ps": 13.8, "partly_crystallised": false, "strongest_bragg_peak_of_the_cations": 0.369, "barriers_ev": {"electrons": -0.552, "holes": 2.688}, "r2scan_gap_at_one_k_point_ev": 1.744, "largest_force_left_ev_angstrom": 0.098, "structure_from_learned_potential": {"lattice_angstrom": [[9.228, 5.328, 0.0], [-9.228, 5.328, 0.0], [0.0, 0.0, 45.096]], "sites_fractional": [["Si", 0.0001, 0.5002, 0.6068], ["Si", 0.1718, 0.8327, 0.6085], ["Si", 0.0012, 0.0051, 0.608], ["Si", 0.1683, 0.3345, 0.6085], ["Si", 0.3425, 0.6721, 0.6071], ["Si", 0.3348, 0.1641, 0.608], ["Si", 0.5015, 0.5, 0.6079], ["Si", 0.6709, 0.8308, 0.6079], ["Si", 0.506, 0.0044, 0.6085], ["Si", 0.6676, 0.3418, 0.6079], ["Si", 0.8437, 0.6736, 0.6078], ["Si", 0.8359, 0.1681, 0.6067], ["C", 0.1699, 0.6664, 0.5939], ["C", 0.3368, 0.9992, 0.5943], ["C", 0.1689, 0.1689, 0.5942], ["C", 0.3351, 0.5006, 0.5943], ["C", 0.5073, 0.838, 0.5935], ["C", 0.4992, 0.3333, 0.5937], ["C", 0.6708, 0.6653, 0.5941], ["C", 0.8342, 0.0005, 0.5936], ["C", 0.6705, 0.1733, 0.5944], ["C", 0.8363, 0.5042, 0.5934], ["C", 0.0072, 0.8401, 0.5942], ["C", 0.003, 0.3344, 0.5936], ["Si", 0.1672, 0.6668, 0.552], ["Si", 0.3337, 0.9996, 0.5522], ["Si", 0.167, 0.1671, 0.5522], ["Si", 0.3333, 0.4997, 0.5521], ["Si", 0.5014, 0.8344, 0.552], ["Si", 0.4998, 0.3333, 0.552], ["Si", 0.6672, 0.6662, 0.5521], ["Si", 0.8332, 0.9998, 0.5518], ["Si", 0.667, 0.1678, 0.5522], ["Si", 0.8335, 0.5007, 0.5518], ["Si", 0.0014, 0.8348, 0.5522], ["Si", 0.0008, 0.3335, 0.5518], ["C", 0.1667, 0.5, 0.538], ["C", 0.3333, 0.8333, 0.538], ["C", 0.1667, 1.0, 0.538], ["C", 0.3333, 0.3333, 0.538], ["C", 0.5, 0.6667, 0.538], ["C", 0.5, 0.1667, 0.538], ["C", 0.6667, 0.5, 0.538], ["C", 0.8333, 0.8333, 0.538], ["C", 0.6667, 1.0, 0.538], ["C", 0.8333, 0.3333, 0.538], ["C", 0.0, 0.6667, 0.538], ["C", 0.0, 0.1667, 0.538], ["Si", 0.1667, 0.5, 0.496], ["Si", 0.3333, 0.8333, 0.496], ["Si", 0.1667, 1.0, 0.496], ["Si", 0.3333, 0.3333, 0.496], ["Si", 0.5, 0.6667, 0.496], ["Si", 0.5, 0.1667, 0.496], ["Si", 0.6667, 0.5, 0.496], ["Si", 0.8333, 0.8333, 0.496], ["Si", 0.6667, 1.0, 0.496], ["Si", 0.8333, 0.3333, 0.496], ["Si", 0.0, 0.6667, 0.496], ["Si", 0.0, 0.1667, 0.496], ["C", 0.1667, 0.6667, 0.482], ["C", 0.3333, 0.0, 0.482], ["C", 0.1667, 0.1667, 0.482], ["C", 0.3333, 0.5, 0.482], ["C", 0.5, 0.8333, 0.482], ["C", 0.5, 0.3333, 0.482], ["C", 0.6667, 0.6667, 0.482], ["C", 0.8333, 0.0, 0.482], ["C", 0.6667, 0.1667, 0.482], ["C", 0.8333, 0.5, 0.482], ["C", 0.0, 0.8333, 0.482], ["C", 0.0, 0.3333, 0.482], ["Si", 0.1667, 0.6667, 0.4402], ["Si", 0.3333, 0.0, 0.4402], ["Si", 0.1667, 0.1667, 0.4402], ["Si", 0.3333, 0.5, 0.4402], ["Si", 0.5, 0.8333, 0.4402], ["Si", 0.5, 0.3333, 0.4402], ["Si", 0.6667, 0.6667, 0.4402], ["Si", 0.8333, 0.0, 0.4402], ["Si", 0.6667, 0.1667, 0.4402], ["Si", 0.8333, 0.5, 0.4402], ["Si", 0.0, 0.8333, 0.4402], ["Si", 0.0, 0.3333, 0.4402], ["C", 1.0, 0.5, 0.4263], ["C", 0.1667, 0.8333, 0.4263], ["C", 0.0, 0.0, 0.4263], ["C", 0.1667, 0.3333, 0.4263], ["C", 0.3333, 0.6667, 0.4263], ["C", 0.3333, 0.1667, 0.4263], ["C", 0.5, 0.5, 0.4263], ["C", 0.6667, 0.8333, 0.4263], ["C", 0.5, 1.0, 0.4263], ["C", 0.6667, 0.3333, 0.4263], ["C", 0.8333, 0.6667, 0.4263], ["C", 0.8333, 0.1667, 0.4263], ["Si", 1.0, 0.5, 0.3844], ["Si", 0.1667, 0.8333, 0.3844], ["Si", 0.0, 0.0, 0.3844], ["Si", 0.1667, 0.3333, 0.3844], ["Si", 0.3333, 0.6667, 0.3844], ["Si", 0.3333, 0.1667, 0.3844], ["Si", 0.5, 0.5, 0.3844], ["Si", 0.6667, 0.8333, 0.3844], ["Si", 0.5, 1.0, 0.3844], ["Si", 0.6667, 0.3333, 0.3844], ["Si", 0.8333, 0.6667, 0.3844], ["Si", 0.8333, 0.1667, 0.3844], ["C", 0.1667, 0.6667, 0.3704], ["C", 0.3333, 0.0, 0.3704], ["C", 0.1667, 0.1667, 0.3704], ["C", 0.3333, 0.5, 0.3704], ["C", 0.5, 0.8333, 0.3704], ["C", 0.5, 0.3333, 0.3704], ["C", 0.6667, 0.6667, 0.3704], ["C", 0.8333, 0.0, 0.3704], ["C", 0.6667, 0.1667, 0.3704], ["C", 0.8333, 0.5, 0.3704], ["C", 0.0, 0.8333, 0.3704], ["C", 0.0, 0.3333, 0.3704], ["H", 0.1667, 0.6667, 0.3466], ["H", 0.3333, 0.0, 0.3466], ["H", 0.1667, 0.1667, 0.3466], ["H", 0.3333, 0.5, 0.3466], ["H", 0.5, 0.8333, 0.3466], ["H", 0.5, 0.3333, 0.3466], ["H", 0.6667, 0.6667, 0.3466], ["H", 0.8333, 0.0, 0.3466], ["H", 0.6667, 0.1667, 0.3466], ["H", 0.8333, 0.5, 0.3466], ["H", 0.0, 0.8333, 0.3466], ["H", 0.0, 0.3333, 0.3466], ["Si", 0.998, 0.5016, 0.9993], ["Si", 0.1671, 0.8388, 0.9997], ["Si", 0.9942, 0.999, 0.0006], ["Si", 0.166, 0.3368, 0.0006], ["Si", 0.3321, 0.6698, 0.0003], ["Si", 0.3284, 0.1696, 0.9994], ["Si", 0.4977, 0.5033, 0.9984], ["Si", 0.6632, 0.8356, 0.0007], ["Si", 0.4959, 0.0018, 0.0002], ["Si", 0.6656, 0.3338, 0.9991], ["Si", 0.83, 0.6677, 0.9999], ["Si", 0.8304, 0.1656, 0.9992], ["C", 0.1642, 0.6689, 0.0133], ["C", 0.3311, 0.0041, 0.0141], ["C", 0.1626, 0.1677, 0.0139], ["C", 0.3328, 0.503, 0.0139], ["C", 0.4972, 0.8357, 0.0144], ["C", 0.4986, 0.3355, 0.0126], ["C", 0.6642, 0.668, 0.0137], ["C", 0.83, 0.0008, 0.0145], ["C", 0.6647, 0.1679, 0.0134], ["C", 0.8314, 0.5008, 0.0132], ["C", 0.998, 0.8335, 0.0137], ["C", 0.9975, 0.3349, 0.0134], ["Si", 0.1661, 0.6669, 0.0556], ["Si", 0.3329, 0.0008, 0.0558], ["Si", 0.166, 0.1668, 0.0558], ["Si", 0.3336, 0.5006, 0.0557], ["Si", 0.4995, 0.8338, 0.056], ["Si", 0.4999, 0.3337, 0.0552], ["Si", 0.6661, 0.6666, 0.0556], ["Si", 0.8328, 0.0003, 0.056], ["Si", 0.6664, 0.167, 0.0555], ["Si", 0.833, 0.5, 0.0555], ["Si", 0.9997, 0.8332, 0.0557], ["Si", 0.9994, 0.3336, 0.0555], ["C", 0.1667, 0.5, 0.0697], ["C", 0.3333, 0.8333, 0.0697], ["C", 0.1667, 1.0, 0.0697], ["C", 0.3333, 0.3333, 0.0697], ["C", 0.5, 0.6667, 0.0697], ["C", 0.5, 0.1667, 0.0697], ["C", 0.6667, 0.5, 0.0697], ["C", 0.8333, 0.8333, 0.0697], ["C", 0.6667, 1.0, 0.0697], ["C", 0.8333, 0.3333, 0.0697], ["C", 0.0, 0.6667, 0.0697], ["C", 0.0, 0.1667, 0.0697], ["Si", 0.1667, 0.5, 0.1117], ["Si", 0.3333, 0.8333, 0.1117], ["Si", 0.1667, 1.0, 0.1117], ["Si", 0.3333, 0.3333, 0.1117], ["Si", 0.5, 0.6667, 0.1117], ["Si", 0.5, 0.1667, 0.1117], ["Si", 0.6667, 0.5, 0.1117], ["Si", 0.8333, 0.8333, 0.1117], ["Si", 0.6667, 1.0, 0.1117], ["Si", 0.8333, 0.3333, 0.1117], ["Si", 0.0, 0.6667, 0.1117], ["Si", 0.0, 0.1667, 0.1117], ["C", 0.1667, 0.6667, 0.1257], ["C", 0.3333, 0.0, 0.1257], ["C", 0.1667, 0.1667, 0.1257], ["C", 0.3333, 0.5, 0.1257], ["C", 0.5, 0.8333, 0.1257], ["C", 0.5, 0.3333, 0.1257], ["C", 0.6667, 0.6667, 0.1257], ["C", 0.8333, 0.0, 0.1257], ["C", 0.6667, 0.1667, 0.1257], ["C", 0.8333, 0.5, 0.1257], ["C", 0.0, 0.8333, 0.1257], ["C", 0.0, 0.3333, 0.1257], ["Si", 0.1667, 0.6667, 0.1675], ["Si", 0.3333, 0.0, 0.1675], ["Si", 0.1667, 0.1667, 0.1675], ["Si", 0.3333, 0.5, 0.1675], ["Si", 0.5, 0.8333, 0.1675], ["Si", 0.5, 0.3333, 0.1675], ["Si", 0.6667, 0.6667, 0.1675], ["Si", 0.8333, 0.0, 0.1675], ["Si", 0.6667, 0.1667, 0.1675], ["Si", 0.8333, 0.5, 0.1675], ["Si", 0.0, 0.8333, 0.1675], ["Si", 0.0, 0.3333, 0.1675], ["C", 1.0, 0.5, 0.1813], ["C", 0.1667, 0.8333, 0.1813], ["C", 0.0, 0.0, 0.1813], ["C", 0.1667, 0.3333, 0.1813], ["C", 0.3333, 0.6667, 0.1813], ["C", 0.3333, 0.1667, 0.1813], ["C", 0.5, 0.5, 0.1813], ["C", 0.6667, 0.8333, 0.1813], ["C", 0.5, 1.0, 0.1813], ["C", 0.6667, 0.3333, 0.1813], ["C", 0.8333, 0.6667, 0.1813], ["C", 0.8333, 0.1667, 0.1813], ["Si", 1.0, 0.5, 0.2233], ["Si", 0.1667, 0.8333, 0.2233], ["Si", 0.0, 0.0, 0.2233], ["Si", 0.1667, 0.3333, 0.2233], ["Si", 0.3333, 0.6667, 0.2233], ["Si", 0.3333, 0.1667, 0.2233], ["Si", 0.5, 0.5, 0.2233], ["Si", 0.6667, 0.8333, 0.2233], ["Si", 0.5, 1.0, 0.2233], ["Si", 0.6667, 0.3333, 0.2233], ["Si", 0.8333, 0.6667, 0.2233], ["Si", 0.8333, 0.1667, 0.2233], ["C", 0.1667, 0.6667, 0.2373], ["C", 0.3333, 0.0, 0.2373], ["C", 0.1667, 0.1667, 0.2373], ["C", 0.3333, 0.5, 0.2373], ["C", 0.5, 0.8333, 0.2373], ["C", 0.5, 0.3333, 0.2373], ["C", 0.6667, 0.6667, 0.2373], ["C", 0.8333, 0.0, 0.2373], ["C", 0.6667, 0.1667, 0.2373], ["C", 0.8333, 0.5, 0.2373], ["C", 0.0, 0.8333, 0.2373], ["C", 0.0, 0.3333, 0.2373], ["H", 0.1667, 0.6667, 0.261], ["H", 0.3333, 0.0, 0.261], ["H", 0.1667, 0.1667, 0.261], ["H", 0.3333, 0.5, 0.261], ["H", 0.5, 0.8333, 0.261], ["H", 0.5, 0.3333, 0.261], ["H", 0.6667, 0.6667, 0.261], ["H", 0.8333, 0.0, 0.261], ["H", 0.6667, 0.1667, 0.261], ["H", 0.8333, 0.5, 0.261], ["H", 0.0, 0.8333, 0.261], ["H", 0.0, 0.3333, 0.261], ["O", 0.2286, 0.6873, 0.8177], ["O", 0.1364, 0.7497, 0.7069], ["Sm", 0.988, 0.5283, 0.7343], ["O", 0.8109, 0.329, 0.756], ["Sm", 0.805, 0.8314, 0.931], ["O", 0.1298, 0.1286, 0.695], ["O", 0.8268, 0.6662, 0.9632], ["O", 0.5026, 0.3169, 0.7743], ["O", 0.9632, 0.4732, 0.846], ["O", 0.7941, 0.4758, 0.7041], ["O", 0.2415, 0.4771, 0.855], ["O", 0.3374, 0.6675, 0.9012], ["O", 0.0855, 0.1535, 0.8502], ["O", 0.2408, 0.5536, 0.7612], ["Sm", 0.5614, 0.506, 0.803], ["O", 0.4632, 0.6504, 0.8115], ["O", 0.8816, 0.0125, 0.7676], ["O", 0.9589, 0.6835, 0.7628], ["Sm", 0.1836, 0.632, 0.671], ["O", 0.306, 0.9041, 0.7762], ["Sm", 0.0426, 0.8785, 0.6748], ["O", 0.3325, 0.1583, 0.644], ["O", 0.0175, 0.5355, 0.9047], ["Sm", 0.6046, 0.3359, 0.7339], ["O", 0.9951, 0.0158, 0.6447], ["O", 0.4844, 0.997, 0.9641], ["Sm", 0.8092, 0.3264, 0.6716], ["O", 0.402, 0.7378, 0.7016], ["O", 0.5994, 0.1015, 0.7965], ["O", 0.5304, 0.0371, 0.9071], ["Sm", 0.8254, 0.3032, 0.9302], ["Sm", 0.8052, 0.3215, 0.8078], ["O", 0.547, 0.5125, 0.8578], ["O", 0.5006, 0.5067, 0.9622], ["Zr", 0.2327, 0.4996, 0.8066], ["O", 0.5374, 0.1091, 0.7221], ["Sm", 0.3431, 0.0299, 0.9317], ["O", 0.3601, 0.6853, 0.6428], ["O", 0.9821, 0.9909, 0.9645], ["O", 0.7921, 0.0852, 0.6995], ["Sm", 0.392, 0.1215, 0.7981], ["Sm", 0.0893, 0.7711, 0.8022], ["O", 0.4976, 0.4944, 0.6445], ["Sm", 0.7274, 0.0865, 0.748], ["Sm", 0.9983, 0.2992, 0.863], ["O", 0.3316, 0.673, 0.9639], ["Sm", 0.8444, 0.7997, 0.749], ["O", 0.023, 0.2845, 0.911], ["O", 0.4147, 0.1495, 0.8467], ["O", 0.6338, 0.6338, 0.7611], ["O", 0.0168, 0.7522, 0.8495], ["Sm", 0.4629, 0.8545, 0.8007], ["O", 0.9906, 0.4919, 0.6432], ["Sm", 0.4936, 0.6892, 0.8658], ["O", 0.9973, 0.961, 0.9063], ["Zr", 0.562, 0.0961, 0.8655], ["O", 0.8453, 0.1719, 0.6434], ["Sm", 0.5859, 0.9037, 0.673], ["Zr", 0.9906, 0.1764, 0.6769], ["O", 0.1739, 0.849, 0.9631], ["O", 0.0254, 0.3882, 0.6956], ["O", 0.7983, 0.6389, 0.9075], ["O", 0.8659, 0.6913, 0.6441], ["O", 0.6761, 0.3387, 0.962], ["O", 0.6826, 0.3371, 0.8961], ["O", 0.3012, 0.3385, 0.8077], ["Sm", 0.3359, 0.3115, 0.6726], ["O", 0.1691, 0.8176, 0.645], ["O", 0.4948, 0.4479, 0.7079], ["O", 0.1629, 0.3265, 0.646], ["O", 0.6399, 0.8126, 0.9009], ["O", 0.9984, 0.504, 0.962], ["Sm", 0.3346, 0.3144, 0.8592], ["O", 0.0231, 0.3222, 0.8055], ["Sm", 0.1818, 0.507, 0.9329], ["Sm", 0.3565, 0.8876, 0.7302], ["O", 0.1715, 0.3438, 0.9643], ["O", 0.7362, 0.4756, 0.8178], ["O", 0.4798, 0.8904, 0.8499], ["O", 0.8388, 0.7858, 0.7018], ["O", 0.1488, 0.996, 0.808], ["Sm", 0.1193, 0.1616, 0.9335], ["O", 0.7637, 0.1839, 0.851], ["O", 0.6579, 0.8381, 0.9645], ["O", 0.5207, 0.0126, 0.6445], ["O", 0.3152, 0.1698, 0.963], ["Sm", 0.6918, 0.5868, 0.6752], ["O", 0.1978, 0.8546, 0.8995], ["O", 0.8277, 0.1643, 0.9633], ["O", 0.5367, 0.8594, 0.7529], ["Sm", 0.1682, 0.6673, 0.8678], ["Sm", 0.4454, 0.6218, 0.7378], ["Sm", 0.0601, 0.1371, 0.8014], ["O", 0.676, 0.8181, 0.6441], ["Sm", 0.0118, 0.7013, 0.9314], ["O", 0.2923, 0.1845, 0.9008], ["Sm", 0.5003, 0.8384, 0.933], ["Sm", 0.8029, 0.5316, 0.8645], ["O", 0.6716, 0.367, 0.6442], ["Sm", 0.1192, 0.9709, 0.8689], ["Sm", 0.6184, 0.457, 0.9309]]}, "structure_after_r2scan": {"lattice_angstrom": [[9.228, 5.328, 0.0], [-9.228, 5.328, 0.0], [0.0, 0.0, 45.096]], "sites_fractional": [["Si", 0.9911, 0.4913, 0.6067], ["Si", 0.1709, 0.8297, 0.6076], ["Si", 0.0004, 0.0038, 0.6068], ["Si", 0.1654, 0.3329, 0.6078], ["Si", 0.3416, 0.6707, 0.6063], ["Si", 0.3323, 0.1598, 0.6074], ["Si", 0.4974, 0.4968, 0.6071], ["Si", 0.6716, 0.8278, 0.6066], ["Si", 0.5071, 0.005, 0.6087], ["Si", 0.6647, 0.34, 0.6069], ["Si", 0.843, 0.6715, 0.6063], ["Si", 0.8347, 0.1651, 0.6057], ["C", 0.1662, 0.661, 0.5942], ["C", 0.3368, 0.9966, 0.594], ["C", 0.1686, 0.1681, 0.5938], ["C", 0.3329, 0.4995, 0.5937], ["C", 0.5073, 0.8377, 0.5936], ["C", 0.4958, 0.3301, 0.5932], ["C", 0.6688, 0.6616, 0.5933], ["C", 0.833, 0.9979, 0.5927], ["C", 0.6697, 0.1723, 0.5941], ["C", 0.833, 0.5015, 0.5925], ["C", 0.0071, 0.839, 0.5935], ["C", 0.0006, 0.3309, 0.5928], ["Si", 0.1663, 0.6653, 0.5521], ["Si", 0.3341, 0.9992, 0.5521], ["Si", 0.1671, 0.1671, 0.5519], ["Si", 0.3327, 0.4993, 0.5518], ["Si", 0.5015, 0.8347, 0.5519], ["Si", 0.4991, 0.3327, 0.5517], ["Si", 0.6668, 0.6652, 0.5517], ["Si", 0.8331, 0.9994, 0.5514], ["Si", 0.6668, 0.1677, 0.552], ["Si", 0.8329, 0.5001, 0.5513], ["Si", 0.0016, 0.8348, 0.5518], ["Si", 0.0005, 0.333, 0.5514], ["C", 0.1667, 0.5, 0.538], ["C", 0.3333, 0.8333, 0.538], ["C", 0.1667, 1.0, 0.538], ["C", 0.3333, 0.3333, 0.538], ["C", 0.5, 0.6667, 0.538], ["C", 0.5, 0.1667, 0.538], ["C", 0.6667, 0.5, 0.538], ["C", 0.8333, 0.8333, 0.538], ["C", 0.6667, 1.0, 0.538], ["C", 0.8333, 0.3333, 0.538], ["C", 0.0, 0.6667, 0.538], ["C", 0.0, 0.1667, 0.538], ["Si", 0.1667, 0.5, 0.496], ["Si", 0.3333, 0.8333, 0.496], ["Si", 0.1667, 1.0, 0.496], ["Si", 0.3333, 0.3333, 0.496], ["Si", 0.5, 0.6667, 0.496], ["Si", 0.5, 0.1667, 0.496], ["Si", 0.6667, 0.5, 0.496], ["Si", 0.8333, 0.8333, 0.496], ["Si", 0.6667, 1.0, 0.496], ["Si", 0.8333, 0.3333, 0.496], ["Si", 0.0, 0.6667, 0.496], ["Si", 0.0, 0.1667, 0.496], ["C", 0.1667, 0.6667, 0.482], ["C", 0.3333, 0.0, 0.482], ["C", 0.1667, 0.1667, 0.482], ["C", 0.3333, 0.5, 0.482], ["C", 0.5, 0.8333, 0.482], ["C", 0.5, 0.3333, 0.482], ["C", 0.6667, 0.6667, 0.482], ["C", 0.8333, 0.0, 0.482], ["C", 0.6667, 0.1667, 0.482], ["C", 0.8333, 0.5, 0.482], ["C", 0.0, 0.8333, 0.482], ["C", 0.0, 0.3333, 0.482], ["Si", 0.1667, 0.6667, 0.4402], ["Si", 0.3333, 0.0, 0.4402], ["Si", 0.1667, 0.1667, 0.4402], ["Si", 0.3333, 0.5, 0.4402], ["Si", 0.5, 0.8333, 0.4402], ["Si", 0.5, 0.3333, 0.4402], ["Si", 0.6667, 0.6667, 0.4402], ["Si", 0.8333, 0.0, 0.4402], ["Si", 0.6667, 0.1667, 0.4402], ["Si", 0.8333, 0.5, 0.4402], ["Si", 0.0, 0.8333, 0.4402], ["Si", 0.0, 0.3333, 0.4402], ["C", 1.0, 0.5, 0.4263], ["C", 0.1667, 0.8333, 0.4263], ["C", 0.0, 0.0, 0.4263], ["C", 0.1667, 0.3333, 0.4263], ["C", 0.3333, 0.6667, 0.4263], ["C", 0.3333, 0.1667, 0.4263], ["C", 0.5, 0.5, 0.4263], ["C", 0.6667, 0.8333, 0.4263], ["C", 0.5, 1.0, 0.4263], ["C", 0.6667, 0.3333, 0.4263], ["C", 0.8333, 0.6667, 0.4263], ["C", 0.8333, 0.1667, 0.4263], ["Si", 1.0, 0.5, 0.3844], ["Si", 0.1667, 0.8333, 0.3844], ["Si", 0.0, 0.0, 0.3844], ["Si", 0.1667, 0.3333, 0.3844], ["Si", 0.3333, 0.6667, 0.3844], ["Si", 0.3333, 0.1667, 0.3844], ["Si", 0.5, 0.5, 0.3844], ["Si", 0.6667, 0.8333, 0.3844], ["Si", 0.5, 1.0, 0.3844], ["Si", 0.6667, 0.3333, 0.3844], ["Si", 0.8333, 0.6667, 0.3844], ["Si", 0.8333, 0.1667, 0.3844], ["C", 0.1667, 0.6667, 0.3704], ["C", 0.3333, 0.0, 0.3704], ["C", 0.1667, 0.1667, 0.3704], ["C", 0.3333, 0.5, 0.3704], ["C", 0.5, 0.8333, 0.3704], ["C", 0.5, 0.3333, 0.3704], ["C", 0.6667, 0.6667, 0.3704], ["C", 0.8333, 0.0, 0.3704], ["C", 0.6667, 0.1667, 0.3704], ["C", 0.8333, 0.5, 0.3704], ["C", 0.0, 0.8333, 0.3704], ["C", 0.0, 0.3333, 0.3704], ["H", 0.1667, 0.6667, 0.3466], ["H", 0.3333, 0.0, 0.3466], ["H", 0.1667, 0.1667, 0.3466], ["H", 0.3333, 0.5, 0.3466], ["H", 0.5, 0.8333, 0.3466], ["H", 0.5, 0.3333, 0.3466], ["H", 0.6667, 0.6667, 0.3466], ["H", 0.8333, 0.0, 0.3466], ["H", 0.6667, 0.1667, 0.3466], ["H", 0.8333, 0.5, 0.3466], ["H", 0.0, 0.8333, 0.3466], ["H", 0.0, 0.3333, 0.3466], ["Si", 0.9966, 0.4988, 0.9997], ["Si", 0.1664, 0.8363, 0.0006], ["Si", 0.9937, 0.9966, 0.002], ["Si", 0.1657, 0.3333, 0.002], ["Si", 0.3298, 0.6666, 0.0011], ["Si", 0.3303, 0.1695, 0.0007], ["Si", 0.4991, 0.5039, 0.9992], ["Si", 0.6639, 0.8336, 0.0017], ["Si", 0.4976, 0.9992, 0.0014], ["Si", 0.6636, 0.3316, 0.9992], ["Si", 0.8335, 0.6675, 0.001], ["Si", 0.8308, 0.1632, 0.0003], ["C", 0.1629, 0.6666, 0.0138], ["C", 0.3322, 0.0027, 0.0143], ["C", 0.163, 0.1652, 0.0147], ["C", 0.3327, 0.5011, 0.0143], ["C", 0.4967, 0.8324, 0.0148], ["C", 0.4992, 0.3356, 0.0132], ["C", 0.666, 0.6672, 0.0142], ["C", 0.8297, 0.9989, 0.0153], ["C", 0.6651, 0.167, 0.0138], ["C", 0.8303, 0.4978, 0.0134], ["C", 0.9997, 0.8331, 0.0149], ["C", 0.9977, 0.3333, 0.0139], ["Si", 0.1656, 0.6663, 0.0557], ["Si", 0.333, 0.0005, 0.056], ["Si", 0.166, 0.1661, 0.0562], ["Si", 0.3337, 0.5004, 0.056], ["Si", 0.4993, 0.833, 0.0562], ["Si", 0.5002, 0.3339, 0.0554], ["Si", 0.6664, 0.6665, 0.0558], ["Si", 0.8325, 0.9998, 0.0564], ["Si", 0.6664, 0.167, 0.0557], ["Si", 0.8327, 0.4991, 0.0556], ["Si", 0.0001, 0.8331, 0.0562], ["Si", 0.9993, 0.3334, 0.0558], ["C", 0.1667, 0.5, 0.0697], ["C", 0.3333, 0.8333, 0.0697], ["C", 0.1667, 1.0, 0.0697], ["C", 0.3333, 0.3333, 0.0697], ["C", 0.5, 0.6667, 0.0697], ["C", 0.5, 0.1667, 0.0697], ["C", 0.6667, 0.5, 0.0697], ["C", 0.8333, 0.8333, 0.0697], ["C", 0.6667, 1.0, 0.0697], ["C", 0.8333, 0.3333, 0.0697], ["C", 0.0, 0.6667, 0.0697], ["C", 0.0, 0.1667, 0.0697], ["Si", 0.1667, 0.5, 0.1117], ["Si", 0.3333, 0.8333, 0.1117], ["Si", 0.1667, 1.0, 0.1117], ["Si", 0.3333, 0.3333, 0.1117], ["Si", 0.5, 0.6667, 0.1117], ["Si", 0.5, 0.1667, 0.1117], ["Si", 0.6667, 0.5, 0.1117], ["Si", 0.8333, 0.8333, 0.1117], ["Si", 0.6667, 1.0, 0.1117], ["Si", 0.8333, 0.3333, 0.1117], ["Si", 0.0, 0.6667, 0.1117], ["Si", 0.0, 0.1667, 0.1117], ["C", 0.1667, 0.6667, 0.1257], ["C", 0.3333, 0.0, 0.1257], ["C", 0.1667, 0.1667, 0.1257], ["C", 0.3333, 0.5, 0.1257], ["C", 0.5, 0.8333, 0.1257], ["C", 0.5, 0.3333, 0.1257], ["C", 0.6667, 0.6667, 0.1257], ["C", 0.8333, 0.0, 0.1257], ["C", 0.6667, 0.1667, 0.1257], ["C", 0.8333, 0.5, 0.1257], ["C", 0.0, 0.8333, 0.1257], ["C", 0.0, 0.3333, 0.1257], ["Si", 0.1667, 0.6667, 0.1675], ["Si", 0.3333, 0.0, 0.1675], ["Si", 0.1667, 0.1667, 0.1675], ["Si", 0.3333, 0.5, 0.1675], ["Si", 0.5, 0.8333, 0.1675], ["Si", 0.5, 0.3333, 0.1675], ["Si", 0.6667, 0.6667, 0.1675], ["Si", 0.8333, 0.0, 0.1675], ["Si", 0.6667, 0.1667, 0.1675], ["Si", 0.8333, 0.5, 0.1675], ["Si", 0.0, 0.8333, 0.1675], ["Si", 0.0, 0.3333, 0.1675], ["C", 1.0, 0.5, 0.1813], ["C", 0.1667, 0.8333, 0.1813], ["C", 0.0, 0.0, 0.1813], ["C", 0.1667, 0.3333, 0.1813], ["C", 0.3333, 0.6667, 0.1813], ["C", 0.3333, 0.1667, 0.1813], ["C", 0.5, 0.5, 0.1813], ["C", 0.6667, 0.8333, 0.1813], ["C", 0.5, 1.0, 0.1813], ["C", 0.6667, 0.3333, 0.1813], ["C", 0.8333, 0.6667, 0.1813], ["C", 0.8333, 0.1667, 0.1813], ["Si", 1.0, 0.5, 0.2233], ["Si", 0.1667, 0.8333, 0.2233], ["Si", 0.0, 0.0, 0.2233], ["Si", 0.1667, 0.3333, 0.2233], ["Si", 0.3333, 0.6667, 0.2233], ["Si", 0.3333, 0.1667, 0.2233], ["Si", 0.5, 0.5, 0.2233], ["Si", 0.6667, 0.8333, 0.2233], ["Si", 0.5, 1.0, 0.2233], ["Si", 0.6667, 0.3333, 0.2233], ["Si", 0.8333, 0.6667, 0.2233], ["Si", 0.8333, 0.1667, 0.2233], ["C", 0.1667, 0.6667, 0.2373], ["C", 0.3333, 0.0, 0.2373], ["C", 0.1667, 0.1667, 0.2373], ["C", 0.3333, 0.5, 0.2373], ["C", 0.5, 0.8333, 0.2373], ["C", 0.5, 0.3333, 0.2373], ["C", 0.6667, 0.6667, 0.2373], ["C", 0.8333, 0.0, 0.2373], ["C", 0.6667, 0.1667, 0.2373], ["C", 0.8333, 0.5, 0.2373], ["C", 0.0, 0.8333, 0.2373], ["C", 0.0, 0.3333, 0.2373], ["H", 0.1667, 0.6667, 0.261], ["H", 0.3333, 0.0, 0.261], ["H", 0.1667, 0.1667, 0.261], ["H", 0.3333, 0.5, 0.261], ["H", 0.5, 0.8333, 0.261], ["H", 0.5, 0.3333, 0.261], ["H", 0.6667, 0.6667, 0.261], ["H", 0.8333, 0.0, 0.261], ["H", 0.6667, 0.1667, 0.261], ["H", 0.8333, 0.5, 0.261], ["H", 0.0, 0.8333, 0.261], ["H", 0.0, 0.3333, 0.261], ["O", 0.2145, 0.6585, 0.8148], ["O", 0.1271, 0.7406, 0.7047], ["Sm", 0.9986, 0.5056, 0.7324], ["O", 0.8134, 0.3131, 0.7552], ["Sm", 0.8074, 0.8179, 0.9327], ["O", 0.1146, 0.1141, 0.696], ["O", 0.8424, 0.6718, 0.965], ["O", 0.56, 0.3081, 0.784], ["O", 0.9596, 0.4627, 0.8417], ["O", 0.7885, 0.4592, 0.7028], ["O", 0.2365, 0.4579, 0.8519], ["O", 0.3486, 0.6304, 0.901], ["O", 0.0784, 0.1324, 0.8526], ["O", 0.2119, 0.5141, 0.7595], ["Sm", 0.5744, 0.504, 0.803], ["O", 0.4486, 0.6241, 0.8058], ["O", 0.8664, 0.9828, 0.7683], ["O", 0.9517, 0.6538, 0.7598], ["Sm", 0.1639, 0.6101, 0.6676], ["O", 0.2906, 0.8879, 0.7731], ["Sm", 0.0419, 0.8758, 0.6735], ["O", 0.3256, 0.1436, 0.6434], ["O", 0.0049, 0.5095, 0.9016], ["Sm", 0.6101, 0.348, 0.7358], ["O", 0.9949, 0.0166, 0.6432], ["O", 0.4906, 0.9918, 0.9653], ["Sm", 0.7495, 0.2656, 0.6731], ["O", 0.3733, 0.7015, 0.7014], ["O", 0.5913, 0.0765, 0.7942], ["O", 0.5615, 0.0422, 0.9096], ["Sm", 0.799, 0.2728, 0.9294], ["Sm", 0.7842, 0.3131, 0.8048], ["O", 0.5556, 0.5007, 0.8561], ["O", 0.502, 0.5115, 0.9628], ["Zr", 0.2191, 0.4728, 0.8042], ["O", 0.5394, 0.118, 0.7185], ["Sm", 0.349, 0.0235, 0.9342], ["O", 0.3629, 0.6872, 0.6423], ["O", 0.98, 0.9871, 0.9661], ["O", 0.7745, 0.0592, 0.6975], ["Sm", 0.3743, 0.0992, 0.7981], ["Sm", 0.0388, 0.711, 0.8053], ["O", 0.4864, 0.4886, 0.6435], ["Sm", 0.7251, 0.0686, 0.7471], ["Sm", 0.9834, 0.2829, 0.8623], ["O", 0.3235, 0.6651, 0.9647], ["Sm", 0.8448, 0.7781, 0.7463], ["O", 0.009, 0.2589, 0.9113], ["O", 0.3949, 0.1171, 0.8482], ["O", 0.6306, 0.595, 0.7569], ["O", 0.0179, 0.7323, 0.857], ["Sm", 0.4471, 0.8344, 0.7984], ["O", 0.9652, 0.4691, 0.6423], ["Sm", 0.5101, 0.6876, 0.865], ["O", 0.0318, 0.9263, 0.9114], ["Zr", 0.5576, 0.084, 0.8673], ["O", 0.8407, 0.162, 0.6421], ["Sm", 0.5644, 0.8678, 0.6713], ["Zr", 0.9756, 0.1619, 0.6756], ["O", 0.1742, 0.8452, 0.964], ["O", 0.004, 0.3532, 0.6945], ["O", 0.7718, 0.6048, 0.9102], ["O", 0.8696, 0.689, 0.6423], ["O", 0.6615, 0.3271, 0.9617], ["O", 0.656, 0.3017, 0.8902], ["O", 0.2925, 0.3005, 0.8041], ["Sm", 0.3226, 0.2989, 0.6723], ["O", 0.1716, 0.8133, 0.6438], ["O", 0.4809, 0.4326, 0.7086], ["O", 0.1568, 0.3284, 0.6453], ["O", 0.6558, 0.8216, 0.8992], ["O", 0.9943, 0.4975, 0.9624], ["Sm", 0.3312, 0.3047, 0.8588], ["O", 0.0117, 0.2982, 0.8052], ["Sm", 0.1712, 0.4881, 0.934], ["Sm", 0.349, 0.8829, 0.7266], ["O", 0.1699, 0.3327, 0.9658], ["O", 0.7911, 0.5431, 0.815], ["O", 0.4594, 0.8676, 0.8505], ["O", 0.8249, 0.7767, 0.6991], ["O", 0.1252, 0.9529, 0.8121], ["Sm", 0.1212, 0.1516, 0.9342], ["O", 0.7468, 0.1618, 0.8483], ["O", 0.6586, 0.8335, 0.9655], ["O", 0.5301, 0.02, 0.6452], ["O", 0.3248, 0.1766, 0.9642], ["Sm", 0.6886, 0.5706, 0.6723], ["O", 0.2369, 0.8422, 0.9004], ["O", 0.8286, 0.1568, 0.9645], ["O", 0.5248, 0.8398, 0.7497], ["Sm", 0.1833, 0.6528, 0.8669], ["Sm", 0.4287, 0.5934, 0.737], ["Sm", 0.0442, 0.1061, 0.802], ["O", 0.6808, 0.8095, 0.6425], ["Sm", 0.0117, 0.6923, 0.9303], ["O", 0.3306, 0.2209, 0.9048], ["Sm", 0.4982, 0.8245, 0.9331], ["Sm", 0.8, 0.5191, 0.8662], ["O", 0.6596, 0.3612, 0.6432], ["Sm", 0.1402, 0.9584, 0.8676], ["Sm", 0.5608, 0.4095, 0.9286]]}, "definitions": "The barrier for holes is the channel's valence edge less the insulator's, and that for electrons is the insulator's conduction edge less the channel's. By our own rule, the glass's valence edge passes over one filled level for every 20 anions, which in oxides usually puts it 0.2 to 0.7 eV under the highest, and with nitrogen can put it further. Its conduction edge passes over up to as many empty levels that are spread over fewer than ten atoms.", "notes_on_the_results": {"caveats": ["Half or more of this design's stacks partly crystallised, so its mean barriers aren't those of a wholly amorphous insulator."]}, "run_times": ["r²SCAN and HSE06 on the channel's crystal in our DFT code (8 atoms): 8 s on 16 vCPUs (Intel Xeon).", "melt, quench and vibrations of the glass with PET-MAD, 6 runs (97 atoms): 1,424 to 1,512 s each on 4 vCPUs (AMD EPYC).", "r²SCAN relaxation of the glass in our DFT code, 6 runs (97 atoms): 124 to 376 s each on 16 vCPUs (AMD EPYC, Intel Xeon).", "levels of the glass in our DFT code, once with HSE06 and twice with dielectric-dependent PBE0, 6 runs (97 atoms): 243 to 1,049 s each on 16 vCPUs (AMD EPYC, Intel Xeon).", "melt and quench of the insulator on the channel with PET-MAD, 10 runs (269 atoms): 1,135 to 3,112 s each on 16 vCPUs (AMD EPYC).", "r²SCAN relaxation of the stack in our DFT code, 10 runs (365 atoms): 235 to 446 s each on 16 vCPUs (AMD EPYC)."]}